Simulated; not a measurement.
{"formula": "Cu2GeO4", "space_group": "I4_1/amd", "property": "vacancy", "of": {"defect": "O vacancy", "charge": 0}, "method": {"name": "r²SCAN supercell, relaxed in a fixed cell", "program": "dft", "known_error": "In 25 pure metals the vacancy's energy was 0.3 eV from the measured one on average and up to 1.1 eV off, and O's in twelve oxides 0.8 eV and up to 1.9; no alloy or metallic compound was checked, and of magnetic compounds only two oxides, whose O vacancies were 0.3 and 0.9 eV too high."}, "notes": ["It is in an antiferromagnetic supercell of 112 atoms that repeats every 11.1 Å.", "In the compound the chemical potential of O is at most its element's, and wherever it is lower, the vacancy costs less by as much.", "Only the neutral defect was calculated, though in a crystal with a gap a charged one may cost less.", "The remaining notes are on the crystal's structure and ground state.", "r²SCAN can choose the wrong magnetic order, or give one to a crystal that really has none."], "caution": "The crystal's structure or ground state is in some doubt; see the notes after the results.", "values": {"formation_energy_with_its_atom_put_in_its_element_eV": 3.53, "the_same_with_no_atom_moved_eV": 3.79, "element_as": "O₂ molecules", "change_of_net_moment_muB": 0.0}, "structure": {"origin_choice": 2, "cell": {"a": 5.557, "c": 9.805}, "sites": [["Cu", "8c", 0, 0, 0], ["Ge", "4b", 0, 0.25, 0.375], ["O", "16h", 0, 0.0094, 0.73]], "relaxed_in": "r²SCAN", "starting_structure": "a calculated one from the Materials Project"}, "ground_state": {"method": "r²SCAN", "program": "dft", "energy_above_hull_meV_per_atom": 42, "magnetic_order": "antiferromagnetic"}, "notes_on_the_results": {"notes": ["A magnetic order or a slight distortion makes its O atoms unlike, and this is the cheapest that was calculated.", "Relaxing moves the nearest atoms: 1 Ge by 0.15 Å inwards; 2 Cu by 0.08 Å inwards on average.", "The crystal's gap in r²SCAN is 1.59 eV, and the vacancy leaves 1.0 electrons in it, about 0.4 eV above the valence band, and 1.0 empty states in it, about 1.2 eV above the valence band. Further empty levels lie down to about 0.2 eV under the conduction band.", "A learned potential (PET-OMat) gave DFT its first guesses, and found no other low minimum by pushing the atoms around this vacancy. Also relaxed: another O, 0.07 eV higher (its largest move is Ge's 0.17 Å).", "The remaining notes are on the crystal's structure and ground state.", "Without a U, the gap in r²SCAN of a compound with moments on an open d shell can be several times too narrow."]}, "run_times": {"this_property": ["The learned potential PET-OMat, relaxations of a supercell with a vacancy (111 atoms, 2 defect positions): 66 s on 16 vCPUs (AMD EPYC).", "r²SCAN relaxation in a fixed cell, 3 runs (9 k-points, spin-polarised): from 2.8 min (112 atoms, 4 steps) to 3.2 min (111 atoms, 5 steps) on 16 vCPUs (AMD EPYC), summing to 8.9 min.", "r²SCAN single point, 5 runs (spin-polarised): from 15 s (28 atoms, 64 k-points) to 3.3 min (111 atoms, 16 k-points) on 16 vCPUs (AMD EPYC), summing to 10 min.", "r²SCAN single point (28 atoms, 36 k-points, spin-polarised): 34 s on 4 vCPUs (AMD EPYC).", "Together these used 5.5 vCPU-hours.", "Its runs, timed or not, include those on the perfect crystal, but not any shared ones behind its element's energy."]}}